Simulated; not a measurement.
{"formula": "EuSe", "space_group": "Fm-3m", "property": "relaxed structure and ground state", "method": {"name": "AM05", "program": "VASP 6.6.1", "in_general": "The crystal is relaxed with density functional theory in VASP, a plane-wave PAW code, using AM05, a GGA functional, with spin. DFT starts from a learned potential's guess (PET-MAD or PET-OMat) where that lies near the starting structure, and from the starting structure too where the guess goes far. A few collinear magnetic orders are tried wherever a moment survives, and the relaxation keeps the starting symmetry unless such an order lowers it. All this is at 0 K, for perfectly ordered crystals, without zero-point energy, spin–orbit coupling, a Hubbard U or long-range dispersion forces. VASP gives the energies, forces and stresses, and our own optimiser moves the atoms and the cell, with the stress corrected for the finite cutoff.", "caveats": ["The ground state's runs didn't search the filling of the open d or f shell, so a state of lower energy, perhaps with a gap, may have been missed."]}, "notes": ["Eu's 4f electrons are in the valence. Functionals often place such levels poorly, and we haven't tested AM05 on them."], "values": {"volume_Å3_per_atom": 26.82, "density_g_per_cm3": 7.15, "formation_energy_eV_per_atom": -2.039, "band_gap_eV": 0.0, "magnetic_order": "ferromagnetic", "net_spin_moment_μB_per_formula_unit": 6.96, "largest_atomic_spin_moment_μB": 6.72}, "structure": {"cell": {"a": 5.986}, "sites": [["Eu", "4a", 0, 0, 0], ["Se", "4b", 0.5, 0.5, 0.5]], "relaxed_in": "AM05", "starting_structure": "a measured one from the Crystallography Open Database", "before_relaxation": {"space_group": "Fm-3m", "cell": {"a": 6.191}, "sites": [["Eu", "4a", 0, 0, 0], ["Se", "4b", 0.5, 0.5, 0.5]]}}, "measured": ["Measured at an unlisted temperature: a = 6.191 Å (Wyckoff, Crystal Structures, volume 1, 1963; COD 9008634). The relaxed volume is 9.6% smaller."], "notes_on_the_results": {"notes": ["Relaxed EuSe: space group Fm-3m, 2 atoms in the primitive cell, 26.82 Å³ per atom, 7.15 g/cm³", "Neighbours: Eu has 6 Se at 2.99 Å [EuSe₆ octahedron]. Se has 6 Eu at 2.99 Å.", "Formation energy: −2.039 eV per atom, from hcp Eu (space group P6_3/mmc, ferromagnetic in AM05; AM05 puts this form 16 meV per atom lower than bcc Eu) and trigonal Se (space group P3_121).", "Magnetism: ferromagnetic, with a net moment of 6.96 μB per formula unit (μ₀M = 1.511 T). The pairs that Se bridges at over 140° are Eu–Se–Eu at 5.99 Å (180°). The moments within atomic spheres, whose radii are about 0.4 of each atom's shortest bond and so grow with it, are Eu 6.72, Se −0.07 μB.", "This is the lowest state found from five collinear starts. On the structure relaxed from parallel spins, rougher runs with fewer k-points give the states these energies in meV per Eu, by the share of Eu–Eu pairs that are opposed: parallel, 0; 1/4 at 4.24 Å and half at 5.99 Å, +12.5; 2/3 at 4.24 Å and none at 5.99 Å, +25; half at 4.24 Å and all at 5.99 Å, +30. With each relaxed and with the full k-points, the best other state of short period lies 26 meV per Eu higher. An order that turns over less often, as with two layers up and two down, or unevenly, as with one spin in four, lies closer to parallel spins, at +13.1 meV per Eu with the full k-points, but isn't counted as the best other state. The list leaves out further states, from +33 up.", "Band gap (AM05): none, so it is a metal. The density of states at the Fermi level, averaged over about 0.1 eV, is 0.53 per eV per atom. Its spin polarisation is 80%, in favour of the majority spin."]}, "run_times": {"this_calculation": ["VASP, AM05 single point, 8 runs (spin-polarised): from 14 s (2 atoms, 5×5×5 k-mesh, light settings) to 7.2 min (8 atoms, 1,024 k-points) on 16 vCPUs (AMD EPYC), summing to 13 min.", "The learned potential PET-OMat, finite-difference Hessian to precondition DFT's relaxation, 4 runs: from 6 s to 11 s (both of those: 2 atoms) on 4 vCPUs (AMD EPYC), summing to 35 s.", "VASP, AM05 relaxation, 4 runs (spin-polarised, 3 steps): from 66 s (2 atoms, 1,024 k-points) to 4.8 min (4 atoms, 972 k-points) on 16 vCPUs, summing to 8.7 min.", "VASP, AM05 single point with band energies (2 atoms, 16×16×16 k-mesh, bands at 83 k-points, spin-polarised): 42 s on 16 vCPUs (AMD EPYC).", "Together these used 6.1 vCPU-hours."]}}